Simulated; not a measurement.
{"material": "amorphous Y₅₀Ti₂₆Al₂₄ oxide", "family": "amorphous high-κ oxides", "design": {"base": "Y", "second": "Al", "second_percent": 24, "third": "Ti", "third_percent": 26, "fourth": null, "fourth_percent": 0, "nitrogen": 0}, "nominal_atomic_percent": {"Al": 9.13, "O": 61.98, "Ti": 9.89, "Y": 19.01}, "method": "One cell of this glass, which learned potentials quenched from the melt and DFT then relaxed. One cell's values scatter about the glass's. Springs kept the hot anions from pairing. So fast a quench leaves more disorder than a real glass has, and the composition may really crystallise or unmix. VASP then calculated the cells in r²SCAN+rVV10 at one k-point, without spin. A cell counts as relaxed if no force is over 0.15 eV/Å. A learned potential proposes how the ions follow a strain or a field, and directions in which it slides are pinned. That can leave one cell's modulus a fifth too high. The moduli are Voigt's averages, an upper bound. Neighbours are counted within 1.32 times the cation's usual distance to its three nearest anions, and their means are over the cations. The mean bond length averages each kind of bond's median. The formation energy is from the elements' crystals and molecules, whose runs had their own cutoff and k-meshes, with no correction. The electrons' responses are plain r²SCAN's. The spectrum is of independent electrons on a finer mesh, with the empty bands raised by HSE06's shift. Tauc's line is fitted where α is 30,000 to 200,000 per cm, and no gap is given where it ends well below the cells' lowest transitions. The index is at 633 nm, from ε∞ in a finite field, with that spectrum's dispersion.", "check_against_measurements": {"summary": "Against measurements on dense films and bulk glasses of oxides and oxynitrides, this method's mean error, and its root-mean-square error in a change, were: density 1% low and 5% (45 cases); Young's modulus 18% low and 21% (29 cases); index 1% high and 3% (34 cases); dielectric constant κ 3% low and 37% (76 cases); Tauc gap 13% low and 23% (31 cases, and 1 with no value). Over amorphous materials of all sorts, they were 1% high and 2% for 50 bond lengths, and 1% high and 13% for 53 coordination numbers. No formation energy or thermal conductivity was compared.", "properties": {"density": {"bar": "met", "least_change_taken_as_resolved": "12%"}, "Young's modulus": {"bar": "missed, with an error in a change of 21% (23% among films), against a bar of 11% and 64% for predicting no change", "least_change_taken_as_resolved": "26%"}, "refractive index": {"bar": "missed, with an error in a change of 4.1% among films, against a bar of 3.5% and 19% for predicting no change", "least_change_taken_as_resolved": "7%"}, "dielectric constant κ": {"bar": "missed, with an error in a change of 37% (45% among films), against a bar of 15% and 90% for predicting no change", "least_change_taken_as_resolved": "57%"}, "Tauc gap": {"bar": "missed, with an error in a change of 23%, against a bar of 9% and 39% for predicting no change", "least_change_taken_as_resolved": "26%"}, "mean bond length": {"bar": "missed, with an error in a change of 2.7% among films, against a bar of 2% and 22% for predicting no change", "least_change_taken_as_resolved": "4%"}, "mean coordination number": {"bar": "missed, with an error in a change of 13% (15% among films), against a bar of 10% and 69% for predicting no change", "least_change_taken_as_resolved": "17%"}}}, "atoms_in_the_cell": {"Al": 9, "O": 62, "Ti": 10, "Y": 19}, "density_g_per_cm3": 4.577, "youngs_modulus_gpa": 115.663, "mean_coordination": 5.842, "mean_bond_length_angstrom": 2.118, "formation_energy_ev_per_atom": -3.603, "static_dielectric_constant": 18.133, "refractive_index": 2.032, "tauc_gap_ev": 4.564, "bulk_modulus_gpa": 113.16, "shear_modulus_gpa": 43.494, "electronic_dielectric_constant": 3.989, "hse06_gap_between_levels_at_gamma_ev": 4.677, "failures": [], "structure_from_the_learned_potential": {"cubic_cell_side_angstrom": 10.726, "positions_angstrom": {"Al": [[7.938, 1.916, 9.39], [4.14, 2.676, 6.488], [3.596, 8.666, 3.902], [0.663, 3.344, 9.301], [9.665, 5.641, 7.393], [1.307, 2.789, 6.526], [8.974, 10.237, 10.288], [7.958, 3.275, 3.675], [4.576, 7.232, 5.941]], "O": [[10.454, 9.22, 10.522], [2.774, 3.677, 7.034], [0.601, 2.102, 8.0], [3.951, 5.645, 5.237], [6.182, 5.964, 3.482], [8.734, 4.98, 3.619], [6.769, 2.167, 2.756], [1.386, 7.315, 8.819], [4.264, 1.693, 1.7], [4.958, 9.446, 10.189], [6.131, 5.904, 9.579], [9.883, 10.566, 8.648], [6.659, 4.004, 4.811], [6.331, 6.752, 6.319], [0.943, 6.391, 4.101], [2.82, 9.577, 8.479], [10.582, 0.326, 1.814], [3.677, 1.02, 9.841], [5.323, 10.104, 1.917], [3.92, 6.821, 7.674], [10.257, 3.781, 0.019], [8.512, 9.11, 6.567], [8.147, 7.556, 4.522], [10.585, 6.868, 6.52], [0.541, 9.566, 6.582], [0.658, 4.065, 5.519], [1.32, 7.64, 1.017], [7.5, 1.135, 7.855], [5.369, 3.397, 7.509], [4.219, 4.378, 2.499], [10.121, 10.563, 4.431], [9.766, 8.46, 2.565], [4.676, 3.854, 0.071], [9.124, 1.326, 10.56], [1.515, 1.333, 5.589], [8.261, 3.485, 8.758], [6.945, 4.347, 1.169], [9.498, 6.226, 0.7], [3.559, 6.652, 10.373], [2.94, 8.053, 5.531], [1.608, 5.203, 1.826], [2.234, 10.244, 0.864], [5.236, 8.381, 4.645], [8.531, 2.141, 5.037], [5.787, 9.199, 7.103], [8.037, 10.12, 1.2], [8.447, 5.025, 6.341], [3.67, 7.35, 2.667], [3.37, 10.426, 4.131], [6.65, 7.576, 1.101], [8.788, 6.678, 8.572], [2.162, 4.243, 9.815], [4.388, 2.79, 4.742], [4.205, 0.959, 6.814], [9.301, 2.671, 2.522], [6.971, 10.458, 4.538], [1.165, 2.562, 2.493], [1.176, 2.007, 10.614], [0.129, 4.798, 8.334], [1.515, 8.881, 3.254], [6.467, 1.716, 10.394], [7.521, 9.38, 9.619]], "Ti": [[5.909, 2.815, 1.035], [6.885, 8.957, 5.54], [3.927, 0.06, 0.601], [6.464, 9.314, 0.687], [4.92, 4.571, 4.116], [7.412, 5.89, 5.008], [1.921, 6.902, 2.578], [0.37, 9.164, 1.564], [3.094, 7.806, 9.047], [10.374, 2.187, 1.06]], "Y": [[5.11, 5.986, 1.166], [10.211, 8.44, 8.162], [5.164, 0.904, 3.709], [1.352, 0.612, 3.532], [8.168, 5.07, 10.182], [5.435, 0.245, 8.489], [9.578, 0.463, 6.525], [2.736, 3.282, 1.041], [7.389, 3.123, 6.744], [6.763, 7.622, 8.429], [10.414, 8.349, 4.795], [1.834, 5.857, 6.203], [0.152, 4.329, 3.456], [4.233, 4.744, 8.859], [0.762, 5.911, 10.518], [8.578, 0.464, 3.075], [8.301, 6.83, 2.327], [2.637, 10.175, 6.342], [1.323, 0.202, 9.522]]}}, "structure_relaxed_by_dft": {"cubic_cell_side_angstrom": 10.727, "positions_angstrom": {"Al": [[7.938, 1.921, 9.411], [4.142, 2.676, 6.473], [3.578, 8.668, 3.894], [0.649, 3.335, 9.295], [9.66, 5.643, 7.397], [1.305, 2.792, 6.516], [8.989, 10.234, 10.304], [7.961, 3.278, 3.683], [4.562, 7.211, 5.922]], "O": [[10.478, 9.231, 10.533], [2.775, 3.674, 7.021], [0.579, 2.107, 7.982], [3.942, 5.633, 5.21], [6.177, 5.964, 3.484], [8.733, 4.98, 3.625], [6.774, 2.182, 2.758], [1.351, 7.31, 8.822], [4.268, 1.689, 1.705], [5.001, 9.498, 10.189], [6.112, 5.904, 9.574], [9.886, 10.57, 8.662], [6.667, 4.015, 4.814], [6.313, 6.758, 6.327], [0.924, 6.398, 4.086], [2.839, 9.571, 8.488], [10.591, 0.322, 1.821], [3.661, 1.032, 9.851], [5.337, 10.104, 1.923], [3.878, 6.793, 7.64], [10.257, 3.78, 0.027], [8.515, 9.113, 6.56], [8.138, 7.553, 4.532], [10.58, 6.867, 6.522], [0.552, 9.573, 6.602], [0.655, 4.068, 5.508], [1.309, 7.632, 1.025], [7.507, 1.139, 7.871], [5.37, 3.39, 7.503], [4.266, 4.342, 2.466], [10.136, 10.574, 4.444], [9.779, 8.464, 2.584], [4.677, 3.855, 0.048], [9.117, 1.317, 10.579], [1.538, 1.335, 5.59], [8.263, 3.488, 8.775], [6.941, 4.368, 1.173], [9.502, 6.228, 0.719], [3.551, 6.676, 10.357], [2.925, 8.042, 5.521], [1.64, 5.194, 1.822], [2.257, 10.237, 0.876], [5.219, 8.386, 4.654], [8.527, 2.145, 5.046], [5.796, 9.217, 7.116], [8.058, 10.099, 1.214], [8.439, 5.028, 6.35], [3.671, 7.345, 2.661], [3.376, 10.432, 4.131], [6.653, 7.569, 1.088], [8.773, 6.679, 8.573], [2.155, 4.235, 9.804], [4.417, 2.785, 4.736], [4.205, 0.964, 6.817], [9.305, 2.675, 2.533], [6.978, 10.447, 4.527], [1.16, 2.56, 2.476], [1.156, 2.003, 10.599], [0.111, 4.798, 8.346], [1.534, 8.889, 3.26], [6.466, 1.739, 10.41], [7.55, 9.371, 9.629]], "Ti": [[5.902, 2.84, 1.048], [6.885, 8.956, 5.547], [3.947, 0.062, 0.604], [6.482, 9.316, 0.691], [4.934, 4.57, 4.098], [7.406, 5.891, 5.022], [1.921, 6.892, 2.572], [0.38, 9.166, 1.581], [3.059, 7.788, 9.014], [10.375, 2.19, 1.06]], "Y": [[5.101, 5.992, 1.143], [10.186, 8.446, 8.168], [5.177, 0.896, 3.7], [1.363, 0.619, 3.533], [8.16, 5.086, 10.188], [5.439, 0.269, 8.487], [9.59, 0.473, 6.542], [2.739, 3.265, 1.023], [7.393, 3.122, 6.756], [6.754, 7.636, 8.44], [10.415, 8.353, 4.81], [1.829, 5.862, 6.196], [0.148, 4.333, 3.441], [4.222, 4.736, 8.843], [0.759, 5.903, 10.518], [8.594, 0.465, 3.085], [8.294, 6.838, 2.341], [2.648, 10.174, 6.347], [1.331, 0.183, 9.537]]}}, "run_times": ["melt and quench on the learned potential PET-MAD-S 1.6 (with VASP's single points, to correct its pressure), 6 runs (100 atoms): 7,088 to 8,161 s each on 4 vCPUs (AMD EPYC).", "r²SCAN+rVV10 relaxation in VASP, 6 runs (100 atoms): 409 to 1,080 s each on 16 vCPUs (AMD EPYC).", "r²SCAN response to a field in VASP, 4 runs (100 atoms): 2,130 to 3,448 s each on 16 vCPUs (AMD EPYC).", "r²SCAN+rVV10 force constants in VASP, 4 runs (100 atoms): 585 to 1,401 s each on 16 vCPUs (AMD EPYC).", "r²SCAN+rVV10 elastic constants in VASP, 6 runs (100 atoms): 921 to 1,778 s each on 16 vCPUs (AMD EPYC).", "HSE06 levels in VASP, 4 runs (100 atoms): 233 to 417 s each on 16 vCPUs (AMD EPYC, Intel Xeon).", "r²SCAN optical spectrum in VASP, 4 runs (100 atoms): 675 to 1,312 s each on 16 vCPUs (AMD EPYC, Intel Xeon)."]}